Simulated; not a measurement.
{"formula": "CaMnRhGe2", "space_group": "I-4m2", "property": "plasma frequency and Fermi velocity", "method": {"name": "r²SCAN", "program": "The DFT code and BoltzTraP2 26.3.1", "known_error": "In our tests on 28 metals, its plasma frequencies missed the measured ones by 13% in the median and were mostly too high, most of all in the magnets Fe and FeSn, at 1.7 and 2.6 times the measured."}, "notes": ["BoltzTraP2 interpolated the bands from 853 irreducible k-points. The sums over the Fermi surface are at 300 K, without spin–orbit coupling, averaged over magnetic domains. The plasma frequency is Drude's, unscreened. All electrons are taken to have one mean free path λ, which isn't calculated. Correlations that make electrons heavier are left out.", "These are the figures of the magnetic order that is given, and can change much with that order.", "The remaining notes are on the crystal's structure and ground state.", "r²SCAN can give a metal moments that are too large, or that the real one lacks, and can choose the wrong order."], "caution": "The crystal's structure or ground state is in some doubt; see the notes after the results.", "structure": {"cell": {"a": 4.07, "c": 10.859}, "sites": [["Ca", "2a", 0, 0, 0], ["Mn", "2c", 0, 0.5, 0.25], ["Rh", "2d", 0, 0.5, 0.75], ["Ge", "4e", 0, 0, 0.3816]], "relaxed_in": "r²SCAN", "starting_structure": "a calculated one, made by putting other elements into a structure from the Materials Project or the Crystallography Open Database and relaxing it with the learned potential PET-OMat"}, "values": {"plasma_frequency_eV": 2.61, "rms_fermi_velocity_1e5_m_per_s": 3.21, "resistivity_times_mean_free_path_1e-16_ohm_m2": 24.6, "lowest_plasma_frequency_eV": 2.19, "highest_plasma_frequency_eV": 2.8, "resistivity_times_mean_free_path_along_best_axis_1e-16_ohm_m2": 21.2, "resistivity_times_mean_free_path_along_worst_axis_1e-16_ohm_m2": 36.2}, "ground_state": {"method": "r²SCAN", "program": "dft", "energy_above_hull_meV_per_atom": 32, "magnetic_order": "antiferromagnetic"}, "notes_on_the_results": {"notes": ["The plasma frequency is 2.80 eV in the ab plane and 2.19 along c, with a root mean square of 2.61. On their own k-mesh, these sums have 0.46 states per eV and atom at the Fermi level.", "The resistivity times λ is 21.2 × 10⁻¹⁶ Ω m² in the ab plane and 36.2 along c, with a harmonic mean of 24.6.", "The remaining notes are on the crystal's structure and ground state.", "In its magnetic order, a distortion shifts atoms by up to 0.01 Å, which is averaged out in the structure that is given."]}, "run_times": {"this_property": ["r²SCAN single point with band energies, 6 runs (10 atoms, 576 k-points, spin-polarised): from 42 s (bands at 134 k-points) to 72 s (bands at 427 k-points) on 16 vCPUs (AMD EPYC), summing to 6.6 min.", "BoltzTraP2, band interpolation and Boltzmann transport, 3 runs (10 atoms, 10 bands): from 2 s (134 irreducible k-points) to 5 s (853 irreducible k-points) on 4 vCPUs (AMD EPYC), summing to 10 s.", "Together these used 1.8 vCPU-hours."]}}